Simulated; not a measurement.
{"formula": "Nb3S4", "space_group": "P6_3/m", "property": "barrier to an atom's migration", "of": {"atom": "S", "mechanism": "vacancy", "path": "the easiest that leads in all three directions"}, "method": {"name": "r²SCAN in a supercell, on paths from nudged elastic bands in the learned potential PET-MAD", "program": "The DFT code, with UPET 0.3.1 and ASE 3.30 for the paths"}, "notes": ["The barrier is the least energy, above the lowest form of one isolated vacancy, at which the hops that were found join into one network in three directions. The energy to make the vacancy, its binding to other defects, and zero-point motion are left out.", "The supercell has 56 atoms and repeats every 9.6 Å, with the crystal's lattice held. The vacancy is neutral, since the crystal is a metal.", "The potential's own figures and the size corrections come from structures that the learned potential PET-MAD relaxed and DFT didn't. The potential was trained on r²SCAN.", "Each energy has its own size correction, for the strain between the defect and its periodic copies, which the potential finds in a cell of 168 atoms.", "An element's sites are numbered in the order in which the structure lists them.", "The search follows a limited number of forms and hops, and can miss a lower path.", "Fixed settings of the search for hops, unless a run says otherwise: BFGS relaxes the defect's forms to 0.015 eV/Å or for 150 steps, whichever comes first. Each hop is first relaxed halfway along, in up to 5 of the roomiest ways past the atoms in between. Only hops that may bear on a barrier, and a few more, get a band, by one of those ways. Another way gets one only if its middle lies below that band's top, so a lower way can be missed. A band starts with 5 to 9 images between its ends, and has springs of 1 eV/Å² and the improved tangent. FIRE moves it to 0.3 eV/Å or for 25 steps, and then, with its top image climbing and looser limits for the others, to 0.04 eV/Å or for 80 steps. A band that passes a resting place is split there. A top image that hasn't settled is then moved on its own, by BFGS. A hop is given up if its ends relax to other places, if over 0.12 eV/Å is left on its top image, or if an atom jumps over 2.2 Å between images. In a larger cell BFGS relaxes each form and saddle to 0.01 eV/Å or for 110 steps, with a saddle kept from moving along its band. Any band still running 120 minutes into the search is stopped, and so is any relaxation at 180 minutes.", "Fixed settings of DFT's correction of a hop: it takes up to 10 quasi-Newton steps, which start from the potential's force constants and move no atom over 0.2 Å. They end once the next is predicted to change the energy by under 0.02 eV, or 0.06 after the last that is allowed, and that change is added. A saddle whose first forces reach 0.15 eV/Å (rms) is also tested by a step off it, if any step is left."], "caution": "Some of these results are doubtful; see the notes after them.", "structure": {"cell": {"a": 9.647, "c": 3.385}, "sites": [["Nb", "6h", 0.4851, 0.1117, 0.25], ["S", "2c", "1/3", "2/3", 0.25], ["S", "6h", 0.3461, 0.2881, 0.25]], "relaxed_in": "r²SCAN", "starting_structure": "a calculated one from the Materials Project"}, "values": {"barrier_in_all_three_directions_eV": 3.14, "hops_calculated_in_DFT": [{"between": "S2 and S2", "length_Å": 3.53, "saddle_above_the_lowest_form_eV": 3.14}], "neighbours_of_the_moving_atom": {"at_the_limiting_saddle": "1 Nb at 2.36 Å and 2 S at 2.76 to 3.22 Å", "nearest_other_atom_there": "Nb at 2.86 Å", "nearest_Nb_there_had_they_not_moved": "2.34 Å", "nearest_Nb_when_it_is_on_its_lattice_site": "4 at 2.46 to 2.64 Å"}, "size_correction_in_the_barrier_eV": -0.07, "by_the_learned_potential_alone": {"barrier_in_all_three_directions_eV": 3.07, "energies_along_the_limiting_hop_without_size_correction_eV": [0.56, 1.2, 2.54, 3.14, 3.08, 2.78, 2.0, 0.98, 0.55], "limiting_hop_bows_by_Å": 0.5}}, "ground_state": {"method": "r²SCAN", "program": "dft", "energy_above_hull_meV_per_atom": 0, "magnetic_order": "none"}, "notes_on_the_results": {"notes": ["As the potential relaxes it, without DFT, the vacancy is lowest at S1. It is 0.57 eV higher at S2.", "The path also needs 1 other kind of hop, with a lower saddle, which this calculation left to the potential.", "On the potential's vacancy and saddle, r²SCAN found forces of 0.19 eV/Å (rms). Relaxing them in r²SCAN moved atoms by up to 0.12 Å. That took 1 step for the vacancy and 1 step for the saddle.", "Of 8 candidate hops, the potential has a finished band for 5. With no correction for the cell's size, it has the limiting hop's top at 3.14 eV. The lowest hops that this calculation left to the potential are one from S1 to S2, of 3.36 Å, with its top at 2.13 eV; one from S2 to S2, of 3.39 Å along c, at 2.70 eV; one from S1 to S1, of 3.39 Å along c, at 3.49 eV. Those with no finished band include one from S2 to S2, of 4.03 Å, whose roughly relaxed middle lies at 4.64 eV.", "The easiest path, which crosses the crystal along c, takes 2.20 eV, by a calculation that rests partly on structures which only the potential relaxed.", "The potential's own barrier is rough, as any over 3 eV is, since a potential learns few cells that are so squeezed.", "In the supercell the potential has 2.13 eV for the saddle that limits its own easiest path, and on the same structures, with no atom moved, a second potential, PET-OMat, has 1.99 eV."]}, "run_times": {"this_property": ["The learned potential PET-MAD, relaxations and nudged elastic bands for a vacancy's hops, then single points of the smaller cell in PET-OMat (55 atoms, at least 5 paths, minima and saddles relaxed again with 167 atoms): 3.6 min on 16 vCPUs (AMD EPYC).", "The learned potential PET-MAD, finite-difference Hessian to precondition DFT's steps, 2 runs (55 atoms): 41 to 53 s each on 4 vCPUs.", "r²SCAN single point, 5 runs (55 atoms, 75 k-points): 32 s to 2.6 min each on 16 vCPUs (AMD EPYC), summing to 7.8 min.", "Together these used 3.1 vCPU-hours."]}}